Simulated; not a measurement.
{"formula": "SnSb2Te4", "space_group": "Cmcm", "property": "Mössbauer parameters", "of": {"nucleus": "119Sn"}, "method": {"name": "r²SCAN+rVV10", "program": "dft", "known_error": "These runs use's own PAW data, which differ from the ground state's."}, "notes": ["The parameters are for atoms at rest. Velocities are for the γ ray of 23.87 keV. The splitting has the sign of eQVzz, for the excited level's tabulated quadrupole moment Q of −132 mb (Stone, IAEA, INDC(NDS)-0833, 2021).", "The isomer shift is against CaSnO₃ or SnO₂, from the density at the nucleus by a straight line that is fitted to the measured shifts of 27 sites. How well it ranks similar crystals hasn't been tested.", "Spin–orbit coupling is left out, which can move the gradients at and beside Sn, Sb and Te. In our tests it moved some heavy elements' by next to nothing, and Bi's in Bi₂Se₃ by over half."], "caution": "The crystal's structure or ground state is in some doubt; see the notes after the results.", "values": {"sites": {"Sn": {"isomer_shift_mm_per_s": 3.43, "quadrupole_splitting_mm_per_s": -1.72, "Vzz_1e21_V_per_m2": 20.6, "asymmetry": 0.24, "Vzz_axis": "along c"}}}, "structure": {"cell": {"a": 4.312, "b": 14.291, "c": 14.945}, "sites": [["Sn", "4c", 0, 0.0838, 0.25], ["Sb", "8f", 0, 0.3579, 0.0585], ["Te", "4a", 0, 0, 0], ["Te", "4c", 0, 0.4431, 0.25], ["Te", "8f", 0, 0.2744, 0.6232]], "relaxed_in": "r²SCAN+rVV10", "starting_structure": "a calculated one from the Alexandria database"}, "ground_state": {"method": "r²SCAN+rVV10", "program": "dft", "energy_above_hull_meV_per_atom": 57, "magnetic_order": "none"}, "notes_on_the_results": {"notes": ["By Löwdin's projections in the DFT code, Sn's valence shell holds 1.88 s and 1.94 p electrons, of which the p orbital along the axis of Vzz holds 0.55 electrons, and the two across it 0.70 each on average. These counts move charge from anions to cations, so they compare only between sites with like neighbours, and to about 0.03 electron. In our tests an imbalance of under 0.2 electron followed the gradient poorly. In a few test crystals an s electron was worth about +3.6 mm/s of shift, and a p electron −0.4.", "The remaining notes are on the crystal's structure and ground state.", "Another structure of this formula, one from the Materials Project in space group R-3m, lies 56 meV per atom below the crystal.", "The ground state's bands, in r²SCAN+rVV10, touch or overlap only slightly, and that functional can close a real gap."]}, "run_times": {"this_property": ["r²SCAN+rVV10 single point with electric field gradients (14 atoms, 450 k-points): 92 s on 4 vCPUs (Intel Xeon).", "r²SCAN+rVV10 single point with electric field gradients on a coarser k-mesh as a check (14 atoms, 192 k-points): 1.9 min on 4 vCPUs (Intel Xeon).", "r²SCAN+rVV10 single point (14 atoms, 96 k-points): 37 s on 16 vCPUs (Intel Xeon).", "Together these used 24 vCPU-minutes."]}}